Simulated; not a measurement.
{"formula": "RbCoF4", "space_group": "P-1", "property": "orbital make-up of the electronic states", "method": {"name": "r²SCAN+U (U = 2.3 eV on Co), with Löwdin's projections of the states", "program": "our DFT code", "known_error": "In our tests on eleven compounds of Cr to Ni, VASP's U, which acts on other orbitals than our DFT code's, gave the d states 1 to 9 points more of the valence edge, in one made the lowest empty state another band's, and moved the d states' centre up by up to 0.4 eV and the anion's p down by up to 0.6 in the five where those were compared, while another choice of orbitals often changes a share by 10 to 60% of itself."}, "notes": ["Our DFT code projects the states on free atoms' orbitals, made orthogonal by Löwdin's method, and our own script averages over energy, so counts and shares are approximate.", "A shell's centre is the mean energy of the middle 80% of its filled states, over all its element's atoms, and its marks are the means around their 10% and 90% points. Its count includes its share of the bonds, so a formally empty shell has one too.", "What a shell has below the lowest energy that is counted, as in the 2s bands of N, O and F, is left out, so its count can be short.", "Energies are from the valence-band top, and states are counted down to −12 eV, or −17 for Rb 4p. A shell may have gaps between its marks, so its centre is a mean and needn't be a level. Weight in a distant band can pull a mark far out, and the centre too.", "The U lowers the filled states of the shell that it acts on and raises the empty ones, so these figures depend on its size.", "The shares of the highest filled and the lowest empty state are means over any states that are degenerate with them. Those within 0.3 eV can differ, since a flatter band nearby can outweigh that state.", "The rest of the states lies in shells that aren't named, such as most elements' outer s, or in no orbital, as between the atoms. Most metals' empty p shells aren't projected on, so their neighbours' counts and shares take in part of that weight.", "These states are calculated without spin–orbit coupling, which would split Rb 4p.", "The remaining notes are on the crystal's structure and ground state.", "In our tests on five chlorides and bromides, the gap in r²SCAN with a U was up to 1.5 eV too narrow. We have tested no fluoride, whose gap may be several eV too narrow.", "r²SCAN+U can choose the wrong magnetic order, or give one to a crystal that really has none."], "caution": "The crystal's structure or ground state is in some doubt; see the notes after the results.", "structure": {"cell": {"a": 4.96, "b": 6.375, "c": 7.119, "alpha": 67.41, "beta": 68.62, "gamma": 87.91}, "sites": [["Rb", "2i", 0.2237, 0.325, 0.3464], ["Co", "2i", 0.317, 0.1082, 0.8674], ["F", "2i", 0.0084, 0.0441, 0.153], ["F", "2i", 0.2249, 0.4011, 0.7366], ["F", "2i", 0.4277, 0.7947, 0.0219], ["F", "2i", 0.4114, 0.8824, 0.3865]], "relaxed_in": "r²SCAN+U (U = 2.3 eV on Co)", "starting_structure": "a calculated one from the Alexandria database"}, "values": {"filled_shells": {"Rb 4p": {"electrons_per_atom": 6.0, "centre_eV": -7.18, "lower_mark_eV": -7.4, "upper_mark_eV": -6.9}, "Co 3d": {"electrons_per_atom": 6.6, "centre_eV": -4.27, "lower_mark_eV": -6.4, "upper_mark_eV": -0.5}, "F 2p": {"electrons_per_atom": 5.7, "centre_eV": -2.12, "lower_mark_eV": -4.3, "upper_mark_eV": -0.6}}, "shares_within_0.3_eV_of_the_valence_band_top_percent": {"F 2p": 65, "Co 3d": 33, "the rest": 1}, "shares_within_0.3_eV_of_the_conduction_band_bottom_percent": {"Co 3d": 87, "F 2p": 13, "the rest": 1}, "shares_of_the_highest_filled_state_percent": {"F 2p": 59, "Co 3d": 40, "the rest": 1}, "shares_of_the_lowest_empty_state_percent": {"Co 3d": 88, "F 2p": 12}}, "ground_state": {"method": "r²SCAN+U", "program": "our DFT code", "energy_above_hull_meV_per_atom": 42, "magnetic_order": "antiferromagnetic"}, "notes_on_the_results": {"notes": ["The highest energy at which Rb 4p holds most of the states is −7.00 eV, and the next band begins 0.45 eV above that.", "The remaining notes are on the crystal's structure and ground state.", "The crystal lies 42 meV per atom above another structure of this formula, one built by analogy with a form of RbMnF₄, in space group Pbcm.", "The electrons with a U may settle in several states, and this is the lowest that a search found in this cell."]}, "run_times": {"this_property": ["Our DFT code, r²SCAN+U single point with density of states (24 atoms, 4×4×4 k-mesh, 576-point k-mesh for the density of states, spin-polarised): 4.5 min on 16 vCPUs (Intel Xeon)."]}}